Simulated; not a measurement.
{"formula": "Ho", "space_group": "P6_3/mmc", "property": "the elastic constants, and the bulk, shear and Young's moduli, in HSE06+D3", "method": {"name": "small strains in HSE06, starting from the crystal as relaxed in HSE06+D3", "program": "dft", "run_in": "HSE06+D3", "as_run": ["There are no reliable elastic constants in HSE06+D3. The change in r²SCAN's energies between the two k-meshes doesn't fit a stress that is linear in the strain, so it can't correct for the coarse k-mesh."], "in_general": "The crystal is relaxed in HSE06, with D3 dispersion if its ground state is in HSE06+D3 or has layers, chains or molecules, and strained slightly along each independent direction, in its magnetic order. Each cell's atoms are relaxed on a coarse k-mesh, and r²SCAN's change of stress on a fine one corrects for that, except in magnetic, correlated or nearly gapless insulators. The moduli are Hill's means at 0 K. The DFT code relaxes the crystal and each strained cell's atoms, and gives the stresses. Our own scripts combine them and fit the constants.", "caveats": ["Our PAW files hold the 4f electrons of Ho in the core, as those of a trivalent ion, so its 4f moments and levels are left out unless a method treats that shell by name."]}, "caution": "Some of these results are doubtful; see the notes after them.", "values": {"bulk_modulus_in_HSE06+D3_in_GPa": null, "shear_modulus_in_HSE06+D3_in_GPa": null, "Young's_modulus_in_HSE06+D3_in_GPa": null}, "structure": {"cell": {"a": 3.522, "c": 5.627}, "sites": [["Ho", "2c", "1/3", "2/3", 0.25]], "relaxed_in": "HSE06+D3", "starting_structure": "a measured one from the Crystallography Open Database"}, "notes_on_the_results": {"notes": ["There are no reliable elastic constants in HSE06+D3. The change in r²SCAN's energies between the two k-meshes doesn't fit a stress that is linear in the strain, so it can't correct for the coarse k-mesh.", "A linear fit to the stresses all the same gives, in GPa, C₁₁ = 98.8, C₁₂ = 31.8, C₁₃ = 14.0, C₃₃ = 107, C₄₄ = 35.8 (atoms relaxed under strains of about 2%, x along a and y in the plane of a and b). Hill's mean of those gives a bulk modulus of 47.0 GPa and a shear modulus of 37.0 GPa. These numbers may be far off, and don't count as results."]}, "run_times": {"this_calculation": ["r²SCAN+rVV10 relaxation in a fixed cell for the elastic constants, 5 runs (2 atoms, 7,935 k-points, spin-polarised): from 14 s (1 step) to 86 s (3 steps) on 16 vCPUs, summing to 3.5 min.", "HSE06+D3 relaxation in a fixed cell for the elastic constants, 5 runs (2 atoms, 847 k-points, spin-polarised): from 3.4 min (1 step) to 6.3 min (2 steps) on 16 vCPUs, summing to 24 min.", "r²SCAN+rVV10 single point for the elastic constants, 17 runs (2 atoms, spin-polarised): from 17 s (847 k-points) to 74 s (7,935 k-points) on 4 vCPUs (Intel Xeon), summing to 10 min.", "r²SCAN+rVV10 single point for the elastic constants, 2 runs (2 atoms, 7,935 k-points, spin-polarised): 52 to 80 s each on 16 vCPUs.", "HSE06+D3 single point for the elastic constants, 2 runs (2 atoms, 1,176 k-points, spin-polarised): 5.0 to 6.8 min each on 16 vCPUs.", "HSE06+D3 single point for the elastic constants, unfinished (2 atoms, 1,176 k-points, spin-polarised): 5.0 h on 16 vCPUs (AMD EPYC).", "Together these used 92 vCPU-hours."]}}